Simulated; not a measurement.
{"formula": "La5SbSe4", "space_group": "I4/mmm", "property": "orbital make-up of the electronic states", "method": {"name": "r²SCAN+rVV10, with Löwdin's projections of the states", "program": "our DFT code", "known_error": "In our tests on 61 crystals, our DFT code and VASP agreed within 0.05 eV on a centre and 1 point on a share nine times in ten, but another choice of orbitals often changes a share by 10 to 60% of itself, and typically moves a centre by 0.1 eV, or by 0.3 for an early metal's d and 0.7 for a metal's p."}, "notes": ["Our DFT code projects the states on free atoms' orbitals, made orthogonal by Löwdin's method, and our own script averages over energy, so counts and shares are approximate.", "A shell's centre is the mean energy of the middle 80% of its filled states, over all its element's atoms, and its marks are the means around their 10% and 90% points. Its count includes its share of the bonds, so a formally empty shell has one too.", "Energies are from the Fermi level, and states are counted down to −12 eV, or −17 for La 5d, Sb 5s, Sb 5p and Se 4p. A shell may have gaps between its marks, so its centre is a mean and needn't be a level. Weight in a distant band can pull a mark far out, and the centre too.", "Densities of states are of both spins, and are converged to about 5%, except beside narrow peaks and in dips. Those at the Fermi level are averaged over about 0.1 eV, so beside a steep edge they take in its tail.", "The rest of the states lies in shells that aren't named, such as most elements' outer s, or in no orbital, as between the atoms. Most metals' empty p shells aren't projected on, so their neighbours' counts and shares take in part of that weight.", "The d shell of La is wide enough to take in part of the neighbours' states, so its weight in the filled states and at the Fermi level can be too high.", "The f shell of La is empty in the free atom, so its count is mixed in from other states, and its weight in the filled states and at the Fermi level depends much on the projection.", "These states are calculated without spin–orbit coupling, which would split Sb 5p and Se 4p."], "values": {"filled_shells": {"La 5d": {"electrons_per_atom": 2.1, "centre_eV": null, "lower_mark_eV": null, "upper_mark_eV": -0.3}, "La 4f": {"electrons_per_atom": 0.2, "centre_eV": -2.16, "lower_mark_eV": -4.6, "upper_mark_eV": -0.1}, "Sb 5s": {"electrons_per_atom": 1.4, "centre_eV": -9.33, "lower_mark_eV": -9.7, "upper_mark_eV": -8.7}, "Sb 5p": {"electrons_per_atom": 3.6, "centre_eV": -2.54, "lower_mark_eV": -3.6, "upper_mark_eV": -1.7}, "Se 4p": {"electrons_per_atom": 4.5, "centre_eV": -4.39, "lower_mark_eV": -5.2, "upper_mark_eV": -3.8}}, "states_at_the_fermi_level_per_eV_per_atom": 0.53, "mean_states_per_eV_per_atom_in_ranges_from_the_fermi_level": {"−1.5 to 0 eV": 0.27, "−0.3 to 0 eV": 0.45, "0 to 0.3 eV": 0.62, "0 to 1.5 eV": 1.58}, "shares_at_the_fermi_level_percent": {"La 5d": 71, "La 4f": 18, "Se 4p": 5, "Sb 5p": 2, "the rest": 5}, "states_at_the_fermi_level_per_eV_per_atom_of_its_element": {"La 5d": 0.75, "La 4f": 0.19, "Sb 5s": 0.003, "Sb 5p": 0.088, "Se 4p": 0.063}}, "structure": {"cell": {"a": 4.375, "c": 30.834}, "sites": [["La", "2a", 0, 0, 0], ["La", "4e", 0, 0, 0.201], ["La", "4e", 0, 0, 0.3967], ["Sb", "2b", 0, 0, 0.5], ["Se", "4e", 0, 0, 0.1014], ["Se", "4e", 0, 0, 0.2989]], "relaxed_in": "r²SCAN+rVV10", "starting_structure": "a guess, made by putting other elements into a known structure and scaling its cell"}, "ground_state": {"method": "r²SCAN+rVV10", "program": "our DFT code", "energy_above_hull_meV_per_atom": 21, "magnetic_order": "none"}, "notes_on_the_results": {"notes": ["Part of La 5d lies far down, among the s bands, which pull its lower mark down to −8.7 eV, and can pull its centre too, which comes out at −3.15 eV, so neither is given as a value.", "Within 1.5 eV of the Fermi level the density of states, per eV and atom and averaged over about 0.1 eV, is highest (7.71) at the upper end of that range. Within 1.5 eV of the Fermi level it is lowest (0.11) at −1.35 eV.", "The remaining notes are on the crystal's structure and ground state.", "Another structure of this formula, one from Alexandria in space group Immm, lies 9 meV per atom below the crystal."]}, "run_times": {"this_property": ["Our DFT code, r²SCAN+rVV10 single point with density of states (10 atoms, 8×8×8 k-mesh, 15×15×15 k-mesh for the density of states): 41 s on 16 vCPUs (AMD EPYC)."]}}